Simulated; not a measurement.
{"formula": "Rb4CuAuAs2", "space_group": "C2/m", "property": "band gap", "method": {"name": "HSE06, without phonons or spin–orbit coupling, but for the values that name the coupling", "program": "dft", "known_error": "In our tests on 80 compounds of Cu or Ag, HSE06 missed the measured gap by 0.35 eV on average, and was usually too narrow."}, "notes": ["The change that spin–orbit coupling makes to the gap is from HSE06 made self-consistent with it."], "structure": {"cell": {"a": 7.738, "b": 10.397, "c": 6.127, "beta": 91.32}, "sites": [["Rb", "8j", 0.1484, 0.3304, 0.2534], ["Cu", "2a", 0, 0, 0], ["Au", "2c", 0, 0, 0.5], ["As", "4i", 0.2408, 0, 0.2342]], "relaxed_in": "r²SCAN+rVV10", "starting_structure": "a calculated one from the Open Quantum Materials Database"}, "values": {"band_gap_eV": 1.73, "gap_type": "direct", "valence_top_at": "Γ", "conduction_bottom_at": "Γ", "least_direct_gap_eV": 1.73, "band_gap_with_spin_orbit_eV": 1.69, "least_direct_gap_with_spin_orbit_eV": 1.69}, "ground_state": {"method": "r²SCAN+rVV10", "program": "dft", "energy_above_hull_meV_per_atom": 0, "band_gap_eV": 1.28, "band_gap_with_spin_orbit_eV": 1.23, "magnetic_order": "none"}, "run_times": {"this_property": ["HSE06 single point with band energies (8 atoms, 75 k-points, bands at 5 k-points): 17 s on 16 vCPUs (AMD EPYC).", "HSE06 single point (8 atoms, 3×3×3 k-mesh): 10 s on 16 vCPUs (Intel Xeon).", "HSE06+SOC single point (8 atoms, 3×3×3 k-mesh): 43 s on 16 vCPUs (AMD EPYC).", "Together these used 19 vCPU-minutes."]}}